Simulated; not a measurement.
{"subject": "Segregation of Ni to the coincidence interface of Rh(111) with N-terminated TiN(111)", "series": ["Guests at the coincidence interface of Rh(111) with N-terminated TiN(111), in which the guest changes", "Ni at the interfaces of Rh (fcc), in which the other material or the faces that meet changes"], "method": "Plane-wave PAW r²SCAN, at a cutoff of 510 eV, with no spin–orbit coupling, zero-point energy or entropy. The periodic cell has 187 sites and one guest for every 1.00 nm² of the interface, 10.7 Å from its images. Its size is fixed, and its second interface, whose atoms are held, is 12.7 Å away across the Rh. The learned potential PET-MAD proposed forms at the interface from 27 starts. r²SCAN relaxed 7 of those forms, mostly the likeliest to be lowest. The perfect crystal, in a cell of 108 sites, was searched likewise. The starts had the guest both on sites and in holes, and an atom that it replaces goes to the perfect crystal. A guest beside a vacancy wasn't tried, and a large one may lie lower there. Nor was it tried on the sites of the TiN or inside that, where it may lie lower. Relaxations ran to 0.015 eV/Å, looser than the program's default, on 4 k-points with a Gaussian smearing of 0.25 eV. Each energy is a single point on 25 k-points, at a smearing of 0.15 eV, with a search for lower electronic states, extrapolated to no smearing. In those the program solves a few k-points and interpolates to the rest, which isn't its default, and the search's trials take a coarser mesh. The other cells' meshes are about as dense. The other methods are such single points on r²SCAN's lowest structures, scaled to their own volume of Rh: PBEsol (480 eV, lengths × 0.9943) and RPBE (480 eV, lengths × 1.0142). Neighbours are an element's atoms up to 1.25 times as far as its nearest. A segregation energy is a form's energy less that of the guest's lowest form in the perfect crystal, so a negative one means that the interface binds it. Whether the guest would dissolve or precipitate isn't tested.", "known_errors": "In our tests on 6 cases at interfaces, twice the area moved the lowest segregation energy by 0.04 eV on average (8% of the mean size, and at most 0.11 eV), and the change in the work of separation by 0.07 eV on average (8% of the mean size, and at most 0.18 eV). Harder searches on other potentials found a form over 0.05 eV lower, in the bulk or at the interface, in none of 20 random cases, and on the faces in 4 of 20. None of those tests had a compound wire or SiO2. ", "lab_check": "Too few measurements could be compared to pass or fail our segregation energies at interfaces. Against the only one, a loosely measured enthalpy at Al's interface with Al₂O₃, r²SCAN bound the guest too weakly, by 57% of the measured size.", "clean_interface": {"method": "r²SCAN", "surface_cells_of_wire_and_partner": [16, 13], "angle_between_their_shortest_lattice_vectors_deg": 13.9, "wire_strain_percent": 0, "partner_principal_strains_percent": [-0.4, -0.4], "wire_thickness_A": 12.7, "partner_thickness_A": 8.9, "wire_atoms_in_a_full_layer": 16, "wire_atoms_added_at_the_interface": 0, "wires_outer_layers": [{"atoms": 16, "spacing_from_the_partners_first_layer_A": 1.83}], "pairs_across_the_interface": {"Rh-N": {"shortest_A": 1.98, "within_2.56_A": {"pairs_per_nm2": 19.0, "mean_A": 2.12}}, "Rh-Ti": {"shortest_A": 2.86, "within_3.62_A": {"pairs_per_nm2": 33.0, "mean_A": 3.22}}}, "work_of_separation_J_m2": 2.13, "work_of_parting_one_layer_within_the_wire_J_m2": 4.41, "found_by": "learned potentials' searches over translations and the number of the wire's atoms, with the lowest forms relaxed in r²SCAN. The orientation and termination were chosen, and the interface was kept sharp."}, "in_the_perfect_crystal": [{"form": "in place of Rh", "r²SCAN": {"site_without_the_guest": {"neighbours": "12 Rh at a mean 2.69 Å", "Voronoi_volume_A3": 13.7}, "guest_to_neighbours_A": {"Rh": [2.67, 2.67, 2.67, 2.67, 2.67, 2.67, 2.67, 2.67, 2.67, 2.67, 2.67, 2.67]}, "guest_Voronoi_volume_A3": 13.4, "largest_move_of_the_host_A": 0.02, "guest_Bader_charge_e": 0.26, "guest_Hirshfeld_moment_muB": 0.87}, "PBEsol": {"guest_Hirshfeld_moment_muB": 0.0}, "RPBE": {"guest_Hirshfeld_moment_muB": 0.0}}], "at_the_interface": [{"form": "in place of Rh, 0.9 Å from the plane", "such_places_per_nm2": 3.0, "r²SCAN": {"site_without_the_guest": {"neighbours": "1 N at a mean 2.14 Å and 9 Rh at a mean 2.68 Å", "Voronoi_volume_A3": 13.0}, "guest_to_neighbours_A": {"N": [2.11], "Rh": [2.51, 2.62, 2.66, 2.66, 2.67, 2.68, 2.69, 2.72, 2.72]}, "guest_Voronoi_volume_A3": 12.7, "largest_move_of_the_host_A": 0.09, "guest_Bader_charge_e": 0.45, "guest_Hirshfeld_moment_muB": 0.88, "segregation_energy_eV": -0.42}, "PBEsol": {"guest_Hirshfeld_moment_muB": 0.0}, "RPBE": {"guest_Hirshfeld_moment_muB": 0.0}}, {"form": "in place of Rh, 0.9 Å from the plane (the tightest site)", "such_places_per_nm2": 3.0, "r²SCAN": {"site_without_the_guest": {"neighbours": "2 N at a mean 2.25 Å, 9 Rh at a mean 2.70 Å and 1 Ti at a mean 2.87 Å", "Voronoi_volume_A3": 12.8}, "guest_to_neighbours_A": {"N": [2.23, 2.34], "Rh": [2.51, 2.53, 2.64, 2.67, 2.69, 2.7, 2.72, 2.76, 2.82], "Ti": [2.9, 3.6]}, "guest_Voronoi_volume_A3": 12.6, "largest_move_of_the_host_A": 0.12, "guest_Bader_charge_e": 0.46, "guest_Hirshfeld_moment_muB": 0.9, "segregation_energy_eV": -0.35}}, {"form": "in place of Rh, 0.9 Å from the plane", "such_places_per_nm2": 3.0, "r²SCAN": {"site_without_the_guest": {"neighbours": "1 N at a mean 2.13 Å, 9 Rh at a mean 2.69 Å and 1 Ti at a mean 2.86 Å", "Voronoi_volume_A3": 12.9}, "guest_to_neighbours_A": {"N": [2.05], "Rh": [2.55, 2.62, 2.63, 2.65, 2.67, 2.7, 2.74, 2.76, 2.83]}, "guest_Voronoi_volume_A3": 12.6, "largest_move_of_the_host_A": 0.04, "guest_Bader_charge_e": 0.45, "guest_Hirshfeld_moment_muB": 0.81, "segregation_energy_eV": -0.33}}, {"form": "in place of Rh, 0.9 Å from the plane", "such_places_per_nm2": 3.0, "r²SCAN": {"site_without_the_guest": {"neighbours": "1 N at a mean 2.00 Å and 9 Rh at a mean 2.68 Å", "Voronoi_volume_A3": 13.0}, "guest_to_neighbours_A": {"N": [1.9]}, "guest_Voronoi_volume_A3": 12.6, "largest_move_of_the_host_A": 0.06, "guest_Bader_charge_e": 0.41, "guest_Hirshfeld_moment_muB": 0.56, "segregation_energy_eV": -0.26}}, {"form": "in place of Rh, 0.9 Å from the plane", "such_places_per_nm2": 3.0, "r²SCAN": {"site_without_the_guest": {"neighbours": "1 N at a mean 2.00 Å and 9 Rh at a mean 2.69 Å", "Voronoi_volume_A3": 13.1}, "guest_to_neighbours_A": {"N": [1.9], "Rh": [2.58, 2.64, 2.65, 2.66, 2.69, 2.7, 2.72, 2.74, 2.75]}, "guest_Voronoi_volume_A3": 12.7, "largest_move_of_the_host_A": 0.06, "guest_Bader_charge_e": 0.4, "guest_Hirshfeld_moment_muB": 0.55, "segregation_energy_eV": -0.25}}, {"form": "in place of Rh, 1.0 Å from the plane", "such_places_per_nm2": 1.0, "r²SCAN": {"site_without_the_guest": {"neighbours": "1 N at a mean 1.98 Å and 9 Rh at a mean 2.68 Å", "Voronoi_volume_A3": 12.9}, "guest_to_neighbours_A": {"N": [1.85]}, "guest_Voronoi_volume_A3": 12.5, "largest_move_of_the_host_A": 0.06, "guest_Bader_charge_e": 0.4, "guest_Hirshfeld_moment_muB": 0.0, "segregation_energy_eV": -0.23}}, {"form": "in place of Rh, 3.1 Å from the plane (the roomiest site)", "such_places_per_nm2": 3.0, "r²SCAN": {"site_without_the_guest": {"neighbours": "12 Rh at a mean 2.69 Å", "Voronoi_volume_A3": 13.8}, "guest_to_neighbours_A": {"Rh": [2.6, 2.64, 2.65, 2.66, 2.66, 2.68, 2.68, 2.69, 2.7, 2.7, 2.7, 2.71]}, "guest_Voronoi_volume_A3": 13.5, "largest_move_of_the_host_A": 0.05, "guest_Bader_charge_e": 0.28, "guest_Hirshfeld_moment_muB": 0.92, "segregation_energy_eV": -0.06}}], "lowest_form": {"segregation_energy_eV": {"r²SCAN": -0.42, "PBEsol": -0.41, "RPBE": -0.37}, "agreement": "The methods agree on the sign. In r²SCAN, PBEsol and RPBE the interface binds the guest. They span 0.05 eV, or 12% of the largest."}, "cohesion": {"method": "The cell is parted between its two materials by 13 Å of vacuum, with a dipole correction, and relaxed. The change in the work of separation is the guest's energy on the faces less that in its lowest form at the interface (Rice and Wang's measure), so a positive one strengthens it and a negative one embrittles it. This is ideal brittle parting, with no plasticity, and it matters only as far as the guest gathers there. r²SCAN relaxed 3 of the potential's forms on the faces. The two materials stay joined at the cell's second interface.", "lab_check": "This sort missed its lab check, of the sign of a guest's effect on adhesion. With the guest in the lowest form that counted on either face, r²SCAN (in some cases r²SCAN+rVV10) had the right sign in 12 of 13 cases where it lowers a measured adhesion, and in 6 of 11 where it raises one (3 of 11 before we found values on oxides' faces unsound, and stopped counting them). With the guest kept on the wire's face those were 9 of 13 and 9 of 11. Most of the measurements are loose, and a bare face can be far more reactive than a real one.", "doubts": ["Some of these results are doubtful; see the notes after them."], "with_the_guest_on_the_face_of_the_wire": {"form": "in place of Rh, 2.1 Å beneath the outermost plane of the face of Rh", "r²SCAN": {"site_without_the_guest": {"neighbours": "12 Rh at a mean 2.68 Å", "Voronoi_volume_A3": 13.5}, "guest_to_neighbours_A": {"Rh": [2.6, 2.6, 2.6, 2.67, 2.67, 2.67, 2.68, 2.68, 2.68, 2.68, 2.68, 2.68]}, "guest_Voronoi_volume_A3": 13.2, "largest_move_of_the_host_A": 0.05, "guest_Bader_charge_e": 0.34, "guest_Hirshfeld_moment_muB": 1.01, "change_in_work_function_eV": -0.02, "segregation_energy_eV": -0.22}, "PBEsol": {"guest_Hirshfeld_moment_muB": 0.0}, "RPBE": {"guest_Hirshfeld_moment_muB": 0.61}, "change_in_work_of_separation_eV_per_guest": {"r²SCAN": 0.2, "PBEsol": 0.32, "RPBE": 0.26}, "at_this_coverage": {"r²SCAN": {"J_m2": 0.03, "percent_of_the_clean_work": 1.5}}, "agreement": "The methods agree on the sign. In r²SCAN, PBEsol and RPBE it raises the work of this parting, which isn't the easiest. They span 0.12 eV, or 38% of the largest."}, "with_the_guest_on_the_face_of_the_other_material": {"form": "added, 1.0 Å beyond the outermost plane of the face of TiN", "r²SCAN": {"guest_to_neighbours_A": {"N": [1.9, 1.93, 1.93], "Ti": [2.57, 2.59, 2.59]}, "largest_move_of_the_host_A": 0.13, "guest_Bader_charge_e": 0.93, "guest_Hirshfeld_moment_muB": 1.18, "change_in_work_function_eV": -1.04, "segregation_energy_eV": -0.28}, "PBEsol": {"guest_Hirshfeld_moment_muB": 0.83}, "RPBE": {"guest_Hirshfeld_moment_muB": 0.94}, "change_in_work_of_separation_eV_per_guest": {"r²SCAN": 0.13, "PBEsol": 0.01, "RPBE": 0.38}, "at_this_coverage": {"r²SCAN": {"J_m2": 0.02, "percent_of_the_clean_work": 1.0}}, "agreement": "In r²SCAN and RPBE it raises the work of separation of the interface. In PBEsol the value is within 0.05 eV of zero. They span 0.37 eV, or 97% of the largest."}, "notes_on_the_results": {"doubts": ["In r²SCAN, on the faces, the cell without the guest is magnetic, which may be an artefact."]}}, "structure": {"about": "The lowest form at the interface, relaxed in r²SCAN, in Å, from the guest outwards. The interface is normal to z.", "cell": [[10.749, 0.0, 0.0], [-5.375, 9.309, 0.0], [-5.375, 3.103, 21.653]], "atoms": "Ni 0.00 0.00 0.00; N -1.16 0.29 1.73; Rh -2.51 0.06 0.09; Rh -1.26 0.79 -2.16; Rh 1.35 -2.29 -0.02; Rh 1.49 2.21 -0.01; Rh -1.16 2.41 0.00; Rh 0.06 -1.56 -2.18; Rh 1.44 0.73 -2.16; N 1.78 1.05 1.76; Rh 2.72 -0.05 0.06; Rh -1.33 -2.37 0.00; N 0.96 -1.82 1.89; Ti 0.08 1.53 2.69; Ti -0.70 -1.34 2.78; Ti 2.19 -0.60 2.83; N -1.97 -2.51 1.89; N -0.36 3.25 1.78; Rh -2.60 -1.56 -2.16; Rh 0.14 3.11 -2.17; Rh 2.77 -1.57 -2.17; Ti -2.81 0.77 2.82; N 0.50 -0.13 4.12; N 3.81 -1.10 1.77; N -4.06 -0.38 1.78; N -3.27 2.46 1.90; Rh -3.84 2.37 -0.01; Rh -3.91 0.78 -2.16; Rh -2.56 3.13 -2.19; Rh -1.24 -0.78 -4.37; Rh 0.16 4.62 0.07; Rh 0.10 1.54 -4.36; Rh -3.97 -2.39 0.02; Rh -1.24 -3.89 -2.19; Rh 1.44 -0.78 -4.36; Ti 2.96 2.30 2.78; Rh 1.44 -3.88 -2.19; Ti 1.35 -3.49 2.82; Rh 4.11 -2.26 0.02; Rh 2.82 3.06 -2.19; Rh 4.15 0.74 -2.17; N -1.56 2.01 4.12; N -2.40 -0.85 4.15; Ti -2.02 3.65 2.79; Ti -3.64 -2.05 2.84; N 2.56 3.98 1.90; N 1.32 2.72 4.11; N -0.32 -2.99 4.18; Rh -5.18 -0.02 0.02; Ti -1.57 -4.17 2.83; Rh -2.58 1.54 -4.37; N 2.99 -3.97 1.90; Ti 0.88 4.43 2.84; Rh 2.80 -4.57 -0.01; Rh 0.10 -3.11 -4.38; N 3.40 0.57 4.15; N 2.58 -2.28 4.16; Rh 2.78 1.53 -4.37; Ti -1.13 0.35 5.33; Ti 1.73 1.07 5.33; Ti 0.94 -1.79 5.36; Ti 4.22 -2.75 2.83; Rh -3.93 -0.79 -4.36; Rh -2.59 -3.11 -4.37; Rh -1.23 3.87 -4.37; Rh 1.44 3.86 -4.36; Rh 2.79 -3.11 -4.37; Rh 4.13 -0.79 -4.36; Rh 4.15 -3.86 -2.17; Rh 5.48 -1.56 -2.19; Ti -0.33 3.19 5.33; Ti -1.98 -2.50 5.36; N -4.46 1.28 4.16; Ti -5.69 0.10 2.83; Ti -4.90 2.95 2.83; N -3.23 -3.71 4.17; N -0.73 4.88 4.15; Rh -5.26 3.09 -2.19; Rh 0.10 -0.02 -6.55; N -6.14 1.78 1.89; Ti 3.82 -1.10 5.39; Ti -3.21 2.46 5.36; N -0.73 -1.32 6.55; N 0.09 1.54 6.56; Ti -4.06 -0.38 5.39; Rh -6.54 2.25 -0.01; N -3.63 4.16 4.18; N 2.15 -0.60 6.56; N 5.88 -3.23 1.77; Rh -5.28 1.53 -4.37; Rh -5.27 4.64 -0.03; Rh -3.92 3.87 -4.37; N 5.46 -1.57 4.16; Rh -2.59 -0.01 -6.57; Rh -1.25 2.32 -6.56; Rh -1.24 -2.34 -6.57; Rh 1.45 2.32 -6.56; Rh 1.45 -2.35 -6.56; Rh 2.79 -0.02 -6.56; N -2.79 0.82 6.56; N -5.29 4.64 1.94; N 1.34 -3.48 6.53; N 2.97 2.25 6.55; Rh 5.48 -3.11 -4.36; N -1.97 3.67 6.55; N -3.64 -2.04 6.60; Ti 0.50 -0.13 7.88; Ti -2.36 5.34 5.36; N 0.91 4.39 6.56; Rh -3.94 2.31 -6.55; Rh 0.10 -4.66 -6.56; Rh 4.13 2.31 -6.56; Rh 4.13 -2.34 -6.57; Rh 6.84 -3.90 -2.17; Ti -2.38 -0.80 7.88; Ti -1.55 2.02 7.88; N 4.23 -2.76 6.60; Ti -6.13 1.76 5.36; Ti -0.29 -2.98 7.89; Ti 1.34 2.72 7.88; N -6.53 3.44 4.18; Rh 2.78 -4.66 -6.57; Rh 5.47 -0.02 -6.57; Ti 3.35 0.57 7.88; Ti 5.88 -3.22 5.39; Ti 2.59 -2.33 7.93; N -4.87 2.96 6.53; N -5.70 0.09 6.60; Rh -6.62 3.86 -4.37; Ti -5.28 4.64 5.36; Rh -1.24 0.76 -8.74; Rh 0.14 -1.56 -8.75; Rh 1.44 0.77 -8.74; N -1.14 0.34 8.95; N 0.94 -1.81 8.82; Rh -7.93 4.55 -0.01; N 1.74 1.07 8.95; Ti -4.50 1.31 7.93; Rh -2.58 -1.56 -8.76; Rh 0.09 3.09 -8.74; Ti -0.70 4.85 7.88; Rh 2.81 -1.57 -8.76; N -1.92 -2.48 8.82; N -0.32 3.20 8.95; Ti -3.63 4.13 7.89; Rh -2.61 3.05 -8.74; Rh -3.95 0.74 -8.76; Rh -1.24 -3.85 -8.77; Rh 2.76 3.12 -8.74; Rh 4.11 0.77 -8.76; Rh 1.47 -3.92 -8.77; N -3.23 2.48 8.82; Ti -5.28 -1.57 8.03; Rh 5.48 -4.66 -6.56; Rh 6.82 -2.34 -6.57; N 3.76 -1.10 8.94; N -4.02 -0.32 8.94; Rh 5.47 -1.57 -8.74; Rh 4.13 -3.91 -8.76; N -2.38 5.29 8.82; Ti -8.20 3.93 5.35; N -4.83 -3.28 8.94; Rh -5.31 3.07 -8.76; Rh 0.02 -0.01 10.70; N -6.94 5.12 6.53; Ti -6.55 3.46 7.89; N -6.17 1.80 8.82; Rh -2.59 -0.08 10.65; Rh 2.83 0.02 10.65; Rh -1.21 2.37 10.70; Rh 1.47 2.25 10.70; Rh 1.36 -2.28 10.72; Rh -1.32 -2.41 10.73; N -5.28 4.64 8.77; Rh 8.17 -4.66 -6.56; Rh 0.03 4.67 10.65; Rh -3.85 2.35 10.72; Rh 4.07 -2.24 10.72; Rh -4.00 -2.44 10.72; Rh 6.80 -3.87 -8.76; Rh -5.16 -0.02 10.72; Rh -2.61 4.74 10.73; N -8.18 3.94 8.82; Rh -6.53 2.28 10.73; Rh -5.28 4.64 10.75; Ti -8.55 5.63 7.93; Rh -7.98 4.54 10.72"}, "run_times": ["relaxations with the learned potential PET-MAD, which propose the guest's sites, 3 runs (108 to 187 atoms): 131 to 207 s each on 16 vCPUs (AMD EPYC).", "r²SCAN relaxation (108 atoms): 135 s on 8 vCPUs (AMD EPYC).", "r²SCAN relaxation, 9 runs (108 to 187 atoms): 264 to 1,542 s each on 16 vCPUs (AMD EPYC, AMD EPYC 9755, Intel Xeon).", "r²SCAN single point, with a search for lower electronic states, in the DFT code, 3 runs (108 to 187 atoms): 35 to 181 s each on one H200.", "r²SCAN single point, with a search for lower electronic states, in the DFT code (108 atoms): 648 s on 16 vCPUs (Intel Xeon).", "PBEsol stresses of the perfect crystal, for its lattice, in the DFT code (1 atoms): 6 s on 16 vCPUs (AMD EPYC).", "PBEsol single point, with a search for lower electronic states, in the DFT code (108 atoms): 314 s on 16 vCPUs (AMD EPYC).", "PBEsol single point, with a search for lower electronic states, in the DFT code, 5 runs (108 to 188 atoms): 25 to 62 s each on one H100.", "RPBE stresses of the perfect crystal, for its lattice, in the DFT code (1 atoms): 5 s on 16 vCPUs (AMD EPYC).", "RPBE single point, with a search for lower electronic states, in the DFT code (108 atoms): 574 s on 16 vCPUs (AMD EPYC).", "RPBE single point, with a search for lower electronic states, in the DFT code, 3 runs (108 to 187 atoms): 24 to 78 s each on one H200.", "r²SCAN relaxation, 2 runs (187 atoms): 14 to 25 s each on one H200.", "r²SCAN relaxation, in which at least one calculation stopped for want of memory, 4 runs: 530 to 1,518 s each on 16 vCPUs (AMD EPYC, Intel Xeon).", "r²SCAN relaxation (187 atoms): 556 s on 32 vCPUs (AMD EPYC).", "r²SCAN single point, with a search for lower electronic states, in the DFT code, 6 runs (187 atoms): 514 to 714 s each on 32 vCPUs (AMD EPYC, Intel Xeon).", "r²SCAN single point, with a search for lower electronic states, in the DFT code, in which at least one calculation stopped for want of memory: 2,009 s on 32 vCPUs (AMD EPYC).", "r²SCAN single point, with a search for lower electronic states, in the DFT code, 4 runs (187 to 188 atoms): 71 to 186 s each on one H100.", "PBEsol single point, with a search for lower electronic states, in the DFT code, 2 runs (187 atoms): 34 to 75 s each on one H200.", "RPBE single point, with a search for lower electronic states, in the DFT code, 4 runs (187 to 188 atoms): 38 to 73 s each on one H100.", "r²SCAN relaxation, 4 runs (187 to 188 atoms): 20 to 85 s each on one H100."]}